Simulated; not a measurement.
{"series": "The ions of Pt(CO)ₙ, in the gas", "what_changes": "the number of CO ligands, n", "about": "These values are gathered from the members' own records, and the series may have further members that aren't given here. A pair of members is compared in the methods that have both. The methods disagree on it if two put it in opposite orders, each by more than any stated margin, and it's otherwise too close to tell if one is within that margin. Signs are counted likewise. A percentage is null where the mean size is within the margin. Agreement between methods doesn't show that they're right.", "quantities": [{"quantity": "the vertical ionisation energy, in eV", "methods_and_checks": ["Single points in PySCF, in a triple-zeta basis with diffuse functions (quadruple zeta for CCSD(T)), on ωB97X-D3(BJ) structures, with a shared spin–orbit shift and, unless the value is vertical, zero-point energy. A member may never have been made. The check that follows covers only the members that are marked as within it. On 24 measured vertical ionisation energies of transition metals' compounds (d⁰ and d¹⁰ halides and oxides, metallocenes and two carbonyls), ωB97M-V is off by a mean of 0.22 eV (2.3%), which passes the limit of 5% that was set beforehand, as do its trends."], "members": [{"member": "Pt(CO)", "note": "ωB97M-V is 0.35 eV from CCSD(T) for this value, so the main value is unsure.", "ωB97M-V": 9.01, "PBE0-D3(BJ)": 9.21, "r²SCAN-D4": 9.43, "B2GP-PLYP-D3(BJ)": 9.39, "CCSD(T)": 9.36}, {"member": "Pt(CO)2", "ωB97M-V": 8.68, "PBE0-D3(BJ)": 8.91, "r²SCAN-D4": 9.14, "B2GP-PLYP-D3(BJ)": 9.07, "CCSD(T)": 9.01}, {"member": "Pt(CO)3", "ωB97M-V": 9.28, "PBE0-D3(BJ)": 9.4, "r²SCAN-D4": 9.47, "B2GP-PLYP-D3(BJ)": 9.51, "CCSD(T)": 9.32}, {"member": "Pt(CO)4", "ωB97M-V": 9.14, "PBE0-D3(BJ)": 9.27, "r²SCAN-D4": 9.34, "B2GP-PLYP-D3(BJ)": 9.42}], "agreement": {"margin": 0.05, "all methods": {"on_each_member's_sign": {"agree": 4, "disagree": 0}, "on_each_pair's_order": {"agree": 4, "disagree": 1, "too_close_to_tell": 1}}, "PBE0-D3(BJ) against ωB97M-V": {"on_each_member's_sign": {"agree": 4, "disagree": 0}, "on_each_pair's_order": {"agree": 6, "disagree": 0}, "mean_difference": 0.17, "mean_absolute_difference_as_percent_of_the_mean_size": 1.9, "mean_absolute_difference_in_changes_between_members_as_percent_of_their_mean_size": 20.7}, "r²SCAN-D4 against ωB97M-V": {"on_each_member's_sign": {"agree": 4, "disagree": 0}, "on_each_pair's_order": {"agree": 4, "disagree": 1, "too_close_to_tell": 1}, "mean_difference": 0.318, "mean_absolute_difference_as_percent_of_the_mean_size": 3.5, "mean_absolute_difference_in_changes_between_members_as_percent_of_their_mean_size": 53.4}, "B2GP-PLYP-D3(BJ) against ωB97M-V": {"on_each_member's_sign": {"agree": 4, "disagree": 0}, "on_each_pair's_order": {"agree": 5, "disagree": 0, "too_close_to_tell": 1}, "mean_difference": 0.32, "mean_absolute_difference_as_percent_of_the_mean_size": 3.5, "mean_absolute_difference_in_changes_between_members_as_percent_of_their_mean_size": 30.1}, "CCSD(T) against ωB97M-V": {"on_each_member's_sign": {"agree": 3, "disagree": 0}, "on_each_pair's_order": {"agree": 2, "disagree": 0, "too_close_to_tell": 1}, "mean_difference": 0.24, "mean_absolute_difference_as_percent_of_the_mean_size": 2.7, "mean_absolute_difference_in_changes_between_members_as_percent_of_their_mean_size": 51.7}}}, {"quantity": "the adiabatic ionisation energy, in eV", "methods_and_checks": ["Single points in PySCF, in a triple-zeta basis with diffuse functions (quadruple zeta for CCSD(T)), on ωB97X-D3(BJ) structures, with a shared spin–orbit shift and, unless the value is vertical, zero-point energy. A member may never have been made. Each ion has the lowest form that any start reached. Other isomers weren't searched for, and may lie lower. The check that follows covers only the members that are marked as within it. On 23 measured adiabatic ionisation energies of transition metals' compounds (small oxides, carbonyls, Cp compounds and three monofluorides), ωB97M-V is off by a mean of 0.22 eV (2.9%), which passes the limit of 5% that was set beforehand, as do its trends."], "members": [{"member": "Pt(CO)", "note": "It's within the check. ωB97M-V is 0.42 eV from CCSD(T) for this value, so the main value is unsure.", "ωB97M-V": 8.88, "PBE0-D3(BJ)": 9.17, "r²SCAN-D4": 9.45, "B2GP-PLYP-D3(BJ)": 9.35, "CCSD(T)": 9.3}, {"member": "Pt(CO)2", "note": "It's within the check. ωB97M-V is 0.38 eV from CCSD(T) for this value, so the main value is unsure.", "ωB97M-V": 8.71, "PBE0-D3(BJ)": 9.01, "r²SCAN-D4": 9.3, "B2GP-PLYP-D3(BJ)": 9.17, "CCSD(T)": 9.09}, {"member": "Pt(CO)3", "note": "It's within the check.", "ωB97M-V": 8.4, "PBE0-D3(BJ)": 8.57, "r²SCAN-D4": 8.72, "B2GP-PLYP-D3(BJ)": 8.66, "CCSD(T)": 8.45}, {"member": "Pt(CO)4", "note": "It's within the check.", "ωB97M-V": 8.25, "PBE0-D3(BJ)": 8.35, "r²SCAN-D4": 8.48, "B2GP-PLYP-D3(BJ)": 8.51}], "agreement": {"margin": 0.05, "all methods": {"on_each_member's_sign": {"agree": 4, "disagree": 0}, "on_each_pair's_order": {"agree": 6, "disagree": 0}}, "PBE0-D3(BJ) against ωB97M-V": {"on_each_member's_sign": {"agree": 4, "disagree": 0}, "on_each_pair's_order": {"agree": 6, "disagree": 0}, "mean_difference": 0.215, "mean_absolute_difference_as_percent_of_the_mean_size": 2.5, "mean_absolute_difference_in_changes_between_members_as_percent_of_their_mean_size": 32.7}, "r²SCAN-D4 against ωB97M-V": {"on_each_member's_sign": {"agree": 4, "disagree": 0}, "on_each_pair's_order": {"agree": 6, "disagree": 0}, "mean_difference": 0.427, "mean_absolute_difference_as_percent_of_the_mean_size": 5.0, "mean_absolute_difference_in_changes_between_members_as_percent_of_their_mean_size": 60.5}, "B2GP-PLYP-D3(BJ) against ωB97M-V": {"on_each_member's_sign": {"agree": 4, "disagree": 0}, "on_each_pair's_order": {"agree": 6, "disagree": 0}, "mean_difference": 0.362, "mean_absolute_difference_as_percent_of_the_mean_size": 4.2, "mean_absolute_difference_in_changes_between_members_as_percent_of_their_mean_size": 37.7}, "CCSD(T) against ωB97M-V": {"on_each_member's_sign": {"agree": 3, "disagree": 0}, "on_each_pair's_order": {"agree": 3, "disagree": 0}, "mean_difference": 0.283, "mean_absolute_difference_as_percent_of_the_mean_size": 3.3, "mean_absolute_difference_in_changes_between_members_as_percent_of_their_mean_size": 77.1}}}, {"quantity": "the adiabatic electron affinity, in eV", "methods_and_checks": ["Single points in PySCF, in a triple-zeta basis with diffuse functions (quadruple zeta for CCSD(T)), on ωB97X-D3(BJ) structures, with a shared spin–orbit shift and, unless the value is vertical, zero-point energy. A member may never have been made. Each ion has the lowest form that any start reached. Other isomers weren't searched for, and may lie lower. The check that follows covers only the members that are marked as within it. On 36 measured adiabatic electron affinities of transition metals' compounds (mostly oxides and carbonyls, with only two halides), ωB97M-V is off by a mean of 0.20 eV (9.8%), which passes the limit of 12% that was set beforehand, as do its trends."], "members": [{"member": "Pt(CO)", "ωB97M-V": 0.98, "PBE0-D3(BJ)": 1.14, "r²SCAN-D4": 1.28, "B2GP-PLYP-D3(BJ)": 1.2, "CCSD(T)": 1.19}, {"member": "Pt(CO)2", "ωB97M-V": 0.83, "PBE0-D3(BJ)": 1.06, "r²SCAN-D4": 1.19, "B2GP-PLYP-D3(BJ)": 0.88, "CCSD(T)": 0.85}, {"member": "Pt(CO)3", "ωB97M-V": 1.12, "PBE0-D3(BJ)": 1.43, "r²SCAN-D4": 1.62, "B2GP-PLYP-D3(BJ)": 1.33, "CCSD(T)": 1.24}, {"member": "Pt(CO)4", "note": "Pt(CO)4⁻ has 1 stretched or broken Pt–C bond (3.87 Å). Without the long bond, its pieces are C3O3Pt (Hirshfeld charge -0.96) and CO (Hirshfeld charge -0.04). So this value isn't comparable with an intact ion's.", "ωB97M-V": 0.63, "PBE0-D3(BJ)": 0.8, "r²SCAN-D4": 0.93, "B2GP-PLYP-D3(BJ)": 0.69}], "agreement": {"margin": 0.05, "all methods": {"on_each_member's_sign": {"agree": 4, "disagree": 0}, "on_each_pair's_order": {"agree": 5, "disagree": 0, "too_close_to_tell": 1}}, "PBE0-D3(BJ) against ωB97M-V": {"on_each_member's_sign": {"agree": 4, "disagree": 0}, "on_each_pair's_order": {"agree": 6, "disagree": 0}, "mean_difference": 0.217, "mean_absolute_difference_as_percent_of_the_mean_size": 24.4, "mean_absolute_difference_in_changes_between_members_as_percent_of_their_mean_size": 31.5}, "r²SCAN-D4 against ωB97M-V": {"on_each_member's_sign": {"agree": 4, "disagree": 0}, "on_each_pair's_order": {"agree": 6, "disagree": 0}, "mean_difference": 0.365, "mean_absolute_difference_as_percent_of_the_mean_size": 41.0, "mean_absolute_difference_in_changes_between_members_as_percent_of_their_mean_size": 40.7}, "B2GP-PLYP-D3(BJ) against ωB97M-V": {"on_each_member's_sign": {"agree": 4, "disagree": 0}, "on_each_pair's_order": {"agree": 6, "disagree": 0}, "mean_difference": 0.135, "mean_absolute_difference_as_percent_of_the_mean_size": 15.2, "mean_absolute_difference_in_changes_between_members_as_percent_of_their_mean_size": 40.7}, "CCSD(T) against ωB97M-V": {"on_each_member's_sign": {"agree": 3, "disagree": 0}, "on_each_pair's_order": {"agree": 2, "disagree": 0, "too_close_to_tell": 1}, "mean_difference": 0.117, "mean_absolute_difference_as_percent_of_the_mean_size": 11.9, "mean_absolute_difference_in_changes_between_members_as_percent_of_their_mean_size": 65.5}}}, {"quantity": "the peak of the total cross section for ionisation by electrons, in Å²", "methods_and_checks": ["The binary-encounter-Bethe (BEB) model, on PySCF's Hartree–Fock orbitals with its threshold moved to DFT's ionisation energy, or on G₀W₀'s levels from ωB97X-D3(BJ). Both have core potentials beyond Ne. On 1 measured peak cross section of a transition metal's compound, BEB on Hartree–Fock's levels is off by 0.30 Å² (2.0%), but that is too few to judge."], "members": [{"member": "Pt(CO)", "BEB on Hartree–Fock's levels": 9.24, "BEB on G₀W₀'s levels": 10.7}, {"member": "Pt(CO)2", "BEB on Hartree–Fock's levels": 11.3, "BEB on G₀W₀'s levels": 13.3}, {"member": "Pt(CO)3", "BEB on Hartree–Fock's levels": 13.4, "BEB on G₀W₀'s levels": 15.5}, {"member": "Pt(CO)4", "BEB on Hartree–Fock's levels": 15.8, "BEB on G₀W₀'s levels": 18.2}], "agreement": {"BEB on G₀W₀'s levels against BEB on Hartree–Fock's levels": {"on_each_member's_sign": {"agree": 4, "disagree": 0}, "on_each_pair's_order": {"agree": 6, "disagree": 0}, "mean_difference": 1.99, "mean_absolute_difference_as_percent_of_the_mean_size": 16.0, "mean_absolute_difference_in_changes_between_members_as_percent_of_their_mean_size": 13.4}}}, {"quantity": "the mean static electronic polarisability, in Å³", "methods_and_checks": ["ωB97M-V without its VV10 term, in PySCF, with all electrons in x2c-TZVPPall and diffuse functions. The polarisability is the electronic part alone, from the dipole in small static fields. The check that follows covers only the members that are marked as within it. On 16 measured polarisabilities (of hydrides, halides, three metallocenes and OsO4), ωB97M-V is off by a mean of 0.31 Å³ (3.6%), which passes the limit of 6% that was set beforehand, as do its trends."], "members": [{"member": "Pt(CO)", "ωB97M-V": 7.35}, {"member": "Pt(CO)2", "ωB97M-V": 10.4}, {"member": "Pt(CO)3", "ωB97M-V": 12.1}, {"member": "Pt(CO)4", "ωB97M-V": 14.3}]}]}